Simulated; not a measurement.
{"formula": "AgRuF7", "space_group": "P2_1/c", "property": "electronic permittivity and Born charges", "method": {"name": "HSE06 perturbation theory, with the ions held, on the structure from r²SCAN+rVV10, in its magnetic order", "program": "dft", "known_error": "In our tests of HSE06 on 15 magnetic insulators, beside four in which it gave no value or didn't finish, the electronic permittivity was typically 6% from the measured one, and no crystal's mean error was much over 10%, except in two compounds of Eu, whose values were 20 and 51% too high, but no tested crystal was made of layers or chains or had a moment on a 4d or 5d metal."}, "notes": ["The indices and the reflectance, at normal incidence, hold well below the gap and above the vibrations, and the polarisability is by Clausius and Mossotti's relation. A single permittivity is a mean over directions, and the single index and the reflectance follow from the mean electronic permittivity. The principal indices are listed lowest first, and the birefringence is their spread.", "Tensors have x along a and y in the plane of a and b, and a Born tensor is that of the atom at its site's listed position, with a row for each direction of the field. An element's sites are numbered in the structure's order.", "The structure's stability wasn't tested in HSE06.", "The remaining notes are on the crystal's structure and ground state.", "A non-collinear magnetic order, of which none was calculated, may be lower.", "Without a U, the gap in r²SCAN+rVV10 of a compound with moments on an open d shell can be several times too narrow.", "r²SCAN+rVV10 can choose the wrong magnetic order, or give one to a crystal that really has none."], "caution": "Some of these results are doubtful; see the notes after them.", "values": {"electronic_permittivity": 3.24, "refractive_index": 1.8, "principal_refractive_indices": [1.627, 1.823, 1.933], "birefringence": 0.306, "reflectance_below_the_gap": 0.081, "electronic_polarisability_Å3_per_formula_unit": 12.5, "electronic_permittivity_tensor": [[3.23, 0, -0.23], [0, 3.74, 0], [-0.23, 0, 2.74]], "born_charges_e": [{"site": "Ag", "mean": 2.57, "tensor": [[2.44, 0.11, -0.16], [-0.3, 3.19, 0.08], [-0.4, -0.17, 2.07]]}, {"site": "Ru", "mean": 4.78, "tensor": [[4.85, -0.31, -0.57], [0.05, 4.79, -0.2], [0.25, 0.2, 4.68]]}, {"site": "F1", "mean": -1.01, "tensor": [[-0.68, 0.24, 0.11], [1.33, -1.7, -0.28], [0.09, -0.13, -0.65]]}, {"site": "F2", "mean": -0.97, "tensor": [[-1.48, -0.23, -0.45], [-0.25, -0.51, -0.11], [-0.71, -0.12, -0.9]]}, {"site": "F3", "mean": -1.24, "tensor": [[-1.05, -0.86, 0.74], [-0.63, -1.33, 0.8], [0.61, 0.81, -1.36]]}, {"site": "F4", "mean": -0.92, "tensor": [[-0.46, -0.12, 0.14], [-0.02, -1.41, 0.65], [0.01, 0.67, -0.89]]}, {"site": "F5", "mean": -1.22, "tensor": [[-0.9, 0.63, 0.41], [0.46, -1.76, -0.83], [0.34, -0.91, -1.01]]}, {"site": "F6", "mean": -0.88, "tensor": [[-0.67, 0.32, 0.53], [0.3, -0.8, -0.57], [0.41, -0.52, -1.17]]}, {"site": "F7", "mean": -1.1, "tensor": [[-2.06, -0.27, -0.74], [-0.25, -0.47, -0.12], [-0.6, -0.06, -0.77]]}]}, "structure": {"cell": {"a": 8.362, "b": 5.349, "c": 11.865, "beta": 112.99}, "sites": [["Ag", "4e", 0.1552, 0.1882, 0.2215], ["Ru", "4e", 0.2868, 0.6943, 0.0563], ["F", "4e", 0.0251, 0.6212, 0.7349], ["F", "4e", 0.0486, 0.7438, 0.4973], ["F", "4e", 0.2741, 0.5267, 0.1957], ["F", "4e", 0.2443, 0.1023, 0.4713], ["F", "4e", 0.3238, -0.0036, 0.1491], ["F", "4e", 0.3053, 0.6311, 0.4294], ["F", "4e", 0.4761, 0.1359, 0.3781]], "relaxed_in": "r²SCAN+rVV10", "starting_structure": "a measured one from the Crystallography Open Database"}, "ground_state": {"method": "r²SCAN+rVV10", "program": "dft", "energy_above_hull_meV_per_atom": 0, "magnetic_order": "antiferromagnetic"}, "notes_on_the_results": {"notes": ["Light that passes straight through the layers has indices of 1.717 and 1.933, which differ by 0.217.", "Where the gap without exact exchange is narrow or closed, as it is here, HSE06's electronic permittivity can be far off.", "The remaining notes are on the crystal's structure and ground state.", "Its volume ends 6% smaller than in the measured structure from which it began. The calculation leaves out thermal and zero-point expansion.", "The ground state leaves out spin–orbit coupling, which is strong on Ru, and can change or remove the moments, and with them the order and any gap."]}, "run_times": {"this_property": ["HSE06 single point (36 atoms, 18 k-points, spin-polarised): 4.4 min on 16 vCPUs (Intel Xeon).", "HSE06 DFPT permittivity and Born charges with their ground state (36 atoms, 18 k-points, further k-points of its own for the field's response, spin-polarised): 30 min on 32 vCPUs (Intel Xeon).", "Together these used 17 vCPU-hours."]}}